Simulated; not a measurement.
{"formula": "Fr3Pb4F12", "space_group": "Im-3m", "property": "relaxed structure and formation energy", "method": {"name": "r²SCAN", "program": "dft", "known_error": "On oxides and halides in our tests, it missed measured formation enthalpies by 0.07 eV per atom and volumes by 1% on average."}, "notes": ["A learned potential took the relaxation's first steps, and DFT finished it. No distortion of lower symmetry was looked for, except any that an order of spins or orbitals brings, so the crystal may be unstable against one.", "The values with spin–orbit coupling rest on a further run, with no atom moved. All the others leave it out. In our tests on four compounds of Pb, formation energies lay 0.12 eV per atom below measured enthalpies on average without the coupling, and 0.03 below with it.", "The hull is built from a list of measured and predicted phases of these elements, in the same method. Most of those were relaxed by a learned potential and then loosely by DFT, which in a few left the potential's cell as it was.", "The states at the Fermi level are averaged over about 0.1 eV.", "The formation energy is relative to bcc Fr (a calculated form, as the solid has never been made), fcc Pb and F₂ molecules.", "Nearly all the compounds of Fr from which the hull is built are copies of like elements' compounds, so a missing competing phase is likelier than usual.", "Francium has no stable isotope, so this crystal is radioactive."], "caution": "Some of these results are doubtful; see the notes after them.", "structure": {"cell": {"a": 9.537}, "sites": [["Fr", "6b", 0, 0.5, 0.5], ["Pb", "8c", 0.25, 0.25, 0.25], ["F", "24h", 0, 0.2599, 0.2599]], "relaxed_in": "r²SCAN", "before_relaxation": {"source": "a guess, made by putting other elements into another crystal's structure, with its cell estimated from like compounds, by learned potentials and a fit to DFT's volumes", "space_group": "Im-3", "cell": {"a": 9.619}, "sites": [["Fr", "6b", 0, 0.5, 0.5], ["Pb", "8c", 0.25, 0.25, 0.25], ["F", "24g", 0, 0.2549, 0.269]]}}, "values": {"formation_energy_eV_per_atom": -2.59, "energy_above_hull_meV_per_atom": 45, "band_gap_eV": 0.0, "states_at_fermi_level_per_eV_per_atom": 0.15, "unenhanced_sommerfeld_coefficient_mJ_per_K2_per_mol_of_atoms": 0.36, "density_g_per_cm3": 6.61, "volume_Å3_per_atom": 22.83, "magnetic_order": "none", "formation_energy_with_spin_orbit_eV_per_atom": -2.513, "band_gap_with_spin_orbit_eV": 0.0, "states_at_fermi_level_with_spin_orbit_per_eV_per_atom": 0.15, "dimensions_of_bonding": 3, "is_polar": false, "nearest_neighbours_Å": {"Pb–F": 2.39, "Fr–F": 3.24}, "neighbours": {"Fr": "12 F (4 at 3.24 and 8 at 3.37 Å) [FrF₁₂ cuboctahedron]", "Pb": "6 F at 2.39 Å [PbF₆ octahedron, angles 86 to 94°]", "F": "2 Pb at 2.39 Å (174° apart) and 3 Fr (1 at 3.24 and 2 at 3.37 Å)"}, "lowest_mixture_of_other_formulas": [{"formula": "FrPbF3", "space_group": "R3c", "share_of_atoms": 0.526, "formation_energy_eV_per_atom": -2.677, "structure_is_by_analogy": true}, {"formula": "PbF2", "space_group": "Fm-3m", "share_of_atoms": 0.237, "formation_energy_eV_per_atom": -2.557, "structure_is_from": "the Materials Project"}, {"formula": "Fr2PbF6", "space_group": "P-3m1", "share_of_atoms": 0.237, "formation_energy_eV_per_atom": -2.618, "structure_is_by_analogy": true}], "energy_above_that_mixture_meV_per_atom": 45}, "notes_on_the_results": {"notes": ["The crystal's relaxation began in space group Im-3 with 19 atoms in the primitive cell, and ended within 0.03 Å of the higher symmetry of space group Im-3m.", "Through its 6 F, Pb shares corners with 6 Pb (Pb–F–Pb 174°). That count leaves out Fr.", "No other structure of this formula was found to lie lower.", "No moments survive from a start with parallel spins.", "In our runs, under 1% of the halogen-rich crystals that began from a measured structure were metals without moments. So the real crystal may distort, split its valences or take moments, and have a gap, though HSE06 seldom opened one in such a metal's own structure."]}, "run_times": {"relaxation_and_ground_state": ["The learned potential PET-MAD, first guess at the structure, which DFT may not use (19 atoms): 13 s on 4 vCPUs (AMD EPYC).", "r²SCAN single point, 4 runs (19 atoms): from 24 s (4×4×4 k-mesh, light settings) to 60 s (4×4×4 k-mesh, spin-polarised, light settings) on 4 vCPUs (Intel Xeon), summing to 3.2 min.", "r²SCAN relaxation (19 atoms, 5×5×5 k-mesh, 10 steps): 75 s on 16 vCPUs (Intel Xeon).", "r²SCAN single point with band energies (19 atoms, 5×5×5 k-mesh, bands at 29 k-points): 19 s on 16 vCPUs (Intel Xeon).", "r²SCAN single point with density of states (19 atoms, 4×4×4 k-mesh, 8×8×8 k-mesh for the density of states): 10 s on 16 vCPUs (Intel Xeon).", "r²SCAN+SOC single point with density of states (19 atoms, 4×4×4 k-mesh, 8×8×8 k-mesh for the density of states): 3.8 min on 16 vCPUs (Intel Xeon).", "Together these used 1.7 vCPU-hours."]}}